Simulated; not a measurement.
{"series": "The residual resistivity of aluminides with Mo on sites of the other element, about 12 for each 100 of all the crystal's sites", "what_changes": "the host", "about": "These values are gathered from the members' own records, and the series may have further members that aren't given here. A pair of members is compared in the methods that have both. The methods disagree on it if two put it in opposite orders, each by more than any stated margin, and it's otherwise too close to tell if one is within that margin. Signs are counted likewise. A percentage is null where the mean size is within the margin. Agreement between methods doesn't show that they're right.", "quantities": [{"quantity": "the residual resistivity, in µΩ·cm", "methods_and_checks": ["The Kubo–Greenwood formula on plane-wave DFT in VASP, with our own extrapolation from an added scattering rate η to none, in three random supercells of about 200 sites, with their atoms at rest after relaxations by a learned potential and then PBEsol. The cells' scatter leaves a value unsure by several per cent or more, in all the methods alike, so close members' order is unsure. We didn't calculate whether a crystal would hold so much disorder. We compared about 680 of our results with about 3 defects for each 100 sites, in PBEsol, with the dilute limit by another method and program, which they needn't match exactly. In hosts with ample carriers, about 530 defects with no spin gave a median of 0.99 times that limit, with four fifths between 0.78 and 1.22 times, and all between 0.3 and 2.5. Another 70 weak scatterers, whose limit is under 5 µΩ·cm, gave 0.8 to 2.3 times, and 34 that were run with spin 0.2 to 1.9. In semimetals and other hosts with few carriers, 46 gave 0.1 to 3.3 times. That leaves out the cases that we call unresolved and ten whose guests lay in another place, and no larger amount was compared. The functionals share these errors, so their spread is no bound on them. This method narrowly passed its lab check on crystals. r²SCAN (or PBEsol, for three with moments) was off by a factor of 1.32 on average, where our limit for passing is 1.35, against the measured residual resistivities of 21 crystals with 2 to 26% of vacancies or solutes. It gave 0.6 to 1.3 times the measured value, but 3.5 times for one nitride whose perfect crystal is unstable. It put in the right order all ten pairs that differ only in amount, and whose measured values differ by over 20%. None had interstitials or exchanged atoms, and none was of NiAl, TiN, Ru, Mo, Rh or Ir."], "members": [{"member": "Al3Sc (L12), with 12.0 for each 100 of all its sites, which is 48% of its Sc sites", "r²SCAN": 120.0, "PBEsol": 114.0, "LDA": 113.0}, {"member": "NiAl (CsCl type), with 11.8 for each 100 of all its sites, which is 24% of its Ni sites", "r²SCAN": 122.0, "PBEsol": 121.0, "LDA": 120.0}], "agreement": {"margin": 2.0, "all methods": {"on_each_member's_sign": {"agree": 2, "disagree": 0}, "on_each_pair's_order": {"agree": 0, "disagree": 0, "too_close_to_tell": 1}}, "PBEsol against r²SCAN": {"on_each_member's_sign": {"agree": 2, "disagree": 0}, "on_each_pair's_order": {"agree": 0, "disagree": 0, "too_close_to_tell": 1}, "mean_difference": -3.5, "mean_absolute_difference_as_percent_of_the_mean_size": 2.9, "mean_absolute_difference_in_changes_between_members_as_percent_of_their_mean_size": null}, "LDA against r²SCAN": {"on_each_member's_sign": {"agree": 2, "disagree": 0}, "on_each_pair's_order": {"agree": 0, "disagree": 0, "too_close_to_tell": 1}, "mean_difference": -4.5, "mean_absolute_difference_as_percent_of_the_mean_size": 3.7, "mean_absolute_difference_in_changes_between_members_as_percent_of_their_mean_size": null}}}]}